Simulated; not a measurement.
{"formula": "YAg2GaS4", "space_group": "P1", "property": "orbital make-up of the electronic states", "method": {"name": "r²SCAN, with Löwdin's projections of the states", "program": "our DFT code", "known_error": "In our tests on 61 crystals, our DFT code and VASP agreed within 0.05 eV on a centre and 1 point on a share nine times in ten, but another choice of orbitals often changes a share by 10 to 60% of itself, and typically moves a centre by 0.1 eV, or by 0.3 for an early metal's d and 0.7 for a metal's p."}, "notes": ["Our DFT code projects the states on free atoms' orbitals, made orthogonal by Löwdin's method, and our own script averages over energy, so counts and shares are approximate.", "A shell's centre is the mean energy of the middle 80% of its filled states, over all its element's atoms, and its marks are the means around their 10% and 90% points. Its count includes its share of the bonds, so a formally empty shell has one too.", "Energies are from the valence-band top, and states are counted down to −12 eV, or −17 for Y 4d, Ga 4s, Ga 4p and S 3p. A shell may have gaps between its marks, so its centre is a mean and needn't be a level. Weight in a distant band can pull a mark far out, and the centre too.", "The shares of the highest filled and the lowest empty state are means over any states that are degenerate with them. Those within 0.3 eV can differ, since a flatter band nearby can outweigh that state.", "The rest of the states lies in shells that aren't named, such as most elements' outer s, or in no orbital, as between the atoms. Most metals' empty p shells aren't projected on, so their neighbours' counts and shares take in part of that weight.", "The d shell of Y is wide enough to take in part of the neighbours' states, so its weight in the filled states can be too high.", "The remaining notes are on the crystal's structure and ground state.", "r²SCAN puts Cu's and Ag's filled d levels too high, so such a compound's gap is typically 0.6 to 1.1 eV too narrow, and can close."], "structure": {"cell": {"a": 7.535, "b": 7.786, "c": 7.801, "alpha": 103.25, "beta": 109.99, "gamma": 112.96}, "sites": [["Ag", "1a", 0, 0, 0], ["Ag", "1a", 0.2212, 0.9388, 0.4368], ["Ag", "1a", 0.4782, 0.1818, 0.1636], ["Ag", "1a", 0.7244, 0.4127, 0.9578], ["Y", "1a", 0.3793, 0.5927, 0.9736], ["Y", "1a", 0.8565, 0.0787, 0.4417], ["Ga", "1a", 0.4332, 0.5495, 0.5205], ["Ga", "1a", 0.9695, 0.5799, 0.5732], ["S", "1a", 0.2873, 0.372, 0.1832], ["S", "1a", 0.3479, 0.3088, 0.6533], ["S", "1a", 0.3521, 0.7784, 0.6914], ["S", "1a", 0.4241, 0.8868, 0.2559], ["S", "1a", 0.812, 0.7776, 0.6268], ["S", "1a", 0.8255, 0.7899, 0.1558], ["S", "1a", 0.8793, 0.3556, 0.2738], ["S", "1a", 0.929, 0.3911, 0.7578]], "relaxed_in": "r²SCAN", "starting_structure": "a calculated one from the Alexandria database"}, "values": {"filled_shells": {"Ag 4d": {"electrons_per_atom": 9.8, "centre_eV": -3.35, "lower_mark_eV": -4.6, "upper_mark_eV": -1.5}, "Y 4d": {"electrons_per_atom": 1.7, "centre_eV": null, "lower_mark_eV": null, "upper_mark_eV": -1.1}, "Ga 4s": {"electrons_per_atom": 1.0, "centre_eV": -8.0, "lower_mark_eV": -13.8, "upper_mark_eV": -4.6}, "Ga 4p": {"electrons_per_atom": 1.7, "centre_eV": null, "lower_mark_eV": null, "upper_mark_eV": -2.4}, "S 3p": {"electrons_per_atom": 4.8, "centre_eV": -2.92, "lower_mark_eV": -5.2, "upper_mark_eV": -0.8}}, "shares_within_0.3_eV_of_the_valence_band_top_percent": {"S 3p": 68, "Ag 4d": 24, "Y 4d": 3, "Ga 4p": 1, "the rest": 4}, "shares_within_0.3_eV_of_the_conduction_band_bottom_percent": {"Ga 4s": 27, "S 3p": 20, "Y 4d": 11, "Ga 4p": 6, "Ag 4d": 3, "the rest": 34}, "shares_of_the_highest_filled_state_percent": {"S 3p": 70, "Ag 4d": 24, "Y 4d": 2, "Ga 4p": 1, "the rest": 3}, "shares_of_the_lowest_empty_state_percent": {"Ga 4s": 26, "S 3p": 16, "Y 4d": 9, "Ga 4p": 5, "Ag 4d": 3, "the rest": 39}}, "ground_state": {"method": "r²SCAN", "program": "our DFT code", "energy_above_hull_meV_per_atom": 92, "magnetic_order": "none"}, "notes_on_the_results": {"notes": ["Part of Y 4d lies far down, among the s bands, which pull its lower mark down to −12.0 eV, and can pull its centre too, which comes out at −3.79 eV, so neither is given as a value.", "Part of Ga 4p lies far down, among the s bands, which pull its lower mark down to −13.1 eV, and can pull its centre too, which comes out at −6.69 eV, so neither is given as a value."]}, "run_times": {"this_property": ["Our DFT code, r²SCAN single point with density of states (16 atoms, 4×4×4 k-mesh, 9×9×9 k-mesh for the density of states): 2.7 min on 16 vCPUs (AMD EPYC)."]}}